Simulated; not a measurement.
{"formula": "Mg3AgAu", "space_group": "Pm-3m", "property": "electric field gradients and quadrupole couplings", "method": {"name": "r²SCAN", "program": "dft", "known_error": "These runs use's own PAW data, which differ from the ground state's."}, "notes": ["The gradients are for atoms at rest. Vzz is the tensor's principal value of largest size. A coupling is the size of eQVzz/h, for the isotope's tabulated quadrupole moment Q (Stone, IAEA, INDC(NDS)-0833, 2021). A site's number counts its element's sites in the structure's order.", "Spin–orbit coupling is left out, which can move the gradients at and beside Au. In our tests it moved some heavy elements' by next to nothing, and Bi's in Bi₂Se₃ by over half."], "caution": "Some of these results are doubtful; see the notes after them.", "values": {"sites": {"Mg1": {"Vzz_1e21_V_per_m2": 0.0}, "Mg2": {"Vzz_1e21_V_per_m2": 1.09, "asymmetry": 0.0, "isotope": "25Mg", "quadrupole_coupling_size_MHz": 5.23, "highest_NQR_line_MHz": 1.57}, "Ag": {"Vzz_1e21_V_per_m2": -1.26, "asymmetry": 0.0}, "Au": {"Vzz_1e21_V_per_m2": -7.33, "asymmetry": 0.0, "Vzz_axis": "along ⟨100⟩", "isotope": "197Au", "quadrupole_coupling_size_MHz": 97.0, "highest_NQR_line_MHz": 48.5}}}, "structure": {"cell": {"a": 6.579}, "sites": [["Mg", "1a", 0, 0, 0], ["Mg", "8g", 0.2644, 0.2644, 0.2644], ["Ag", "3d", 0.5, 0, 0], ["Au", "3c", 0, 0.5, 0.5]], "relaxed_in": "r²SCAN", "starting_structure": "a calculated one from the Alexandria database"}, "ground_state": {"method": "r²SCAN", "program": "dft", "energy_above_hull_meV_per_atom": 48, "magnetic_order": "none"}, "notes_on_the_results": {"notes": ["At Au, a coarser mesh of k-points changes the gradient by 9%.", "Among the atoms of Au, Vzz lies along 3 different directions.", "By Löwdin's projections in the DFT code, Au's d orbitals hold 9.83 electrons, and dxy + dx²−y² − (dxz + dyz)/2 − dz² is 0.00, with z along the axis of Vzz. These counts move charge from anions to cations, so they compare only between sites with like neighbours, and to about 0.03 electron. A positive imbalance makes Vzz more positive, but uneven p orbitals, which aren't counted, often outweigh it.", "The gradient at Au is less sure than the known error says. Those of linear gold(I) were 11 to 38% too small, and those of square-planar gold(III) up to 1.9 mm/s off, most of all where the measured one is near zero.", "At Mg2 and Ag, a coarser mesh of k-points may change the gradient by up to a quarter, or by 0.04 × 10²¹ V/m² where it is small."]}, "run_times": {"this_property": ["r²SCAN single point with electric field gradients (15 atoms, 686 k-points): 29 s on 4 vCPUs (Intel Xeon).", "r²SCAN single point with electric field gradients on a coarser k-mesh as a check (15 atoms, 500 k-points): 43 s on 4 vCPUs (Intel Xeon).", "r²SCAN single point (15 atoms, 500 k-points): 34 s on 4 vCPUs (Intel Xeon).", "Together these used 7.1 vCPU-minutes."]}}